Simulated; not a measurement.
{"formula": "Hf2Ti3Bi2", "space_group": "C2/m", "property": "altermagnetism and spin splitting", "method": {"name": "r²SCAN", "program": "dft", "known_error": "Its classing of a given order agreed with a second analysis for all 137 antiferromagnets in our tests, so it is as sure as the calculated order and structure."}, "notes": ["The values leave out spin–orbit coupling.", "The remaining notes are on the crystal's structure and ground state.", "r²SCAN can give a metal moments that are too large, or that the real one lacks, and can choose the wrong order."], "caution": "The crystal's structure or ground state is in some doubt; see the notes after the results.", "structure": {"cell": {"a": 10.773, "b": 3.892, "c": 7.467, "beta": 107.07}, "sites": [["Hf", "4i", 0.4158, 0, 0.2748], ["Ti", "2a", 0, 0, 0], ["Ti", "4i", 0.126, 0, 0.439], ["Bi", "4i", 0.313, 0, 0.8162]], "relaxed_in": "r²SCAN", "starting_structure": "a calculated one from the Alexandria database"}, "values": {"is_altermagnet": false, "largest_spin_moment_within_a_sphere_μB": 1.09}, "ground_state": {"method": "r²SCAN", "program": "dft", "energy_above_hull_meV_per_atom": 20, "magnetic_order": "antiferromagnetic"}, "notes_on_the_results": {"notes": ["In the calculated order, spins are opposed in all of the Ti2–Ti2 pairs at 3.11 Å and in all of the Ti1–Ti2 pairs at 3.16 Å. An element's sites are numbered as they come in the structure. The real crystal's pattern can be another.", "It isn't an altermagnet, since a translation takes one spin's atoms to the other's, which makes the two spins' bands the same at every k-point. None of the orders that were searched is one.", "The remaining notes are on the crystal's structure and ground state.", "In its magnetic order, a distortion shifts atoms by up to 0.02 Å, which is averaged out in the structure that is given."]}}